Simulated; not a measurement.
{"formula": "Y6Sb3As2Se", "space_group": "C2/m", "property": "plasma frequency and Fermi velocity", "method": {"name": "r²SCAN+rVV10", "program": "The DFT code and BoltzTraP2 26.3.1", "known_error": "In our tests on 28 metals, its plasma frequencies missed the measured ones by 13% in the median and were mostly too high, most of all in the magnets Fe and FeSn, at 1.7 and 2.6 times the measured."}, "notes": ["BoltzTraP2 interpolated the bands from 1453 irreducible k-points. The sums over the Fermi surface are at 300 K, without spin–orbit coupling. The plasma frequency is Drude's, unscreened. All electrons are taken to have one mean free path λ, which isn't calculated. Correlations that make electrons heavier are left out."], "structure": {"cell": {"a": 18.47, "b": 4.225, "c": 8.476, "beta": 103.46}, "sites": [["Y", "4i", 0.1666, 0, 0.5951], ["Y", "4i", 0.1708, 0, 0.0742], ["Y", "4i", 0.4951, 0, 0.2514], ["Sb", "2a", 0, 0, 0], ["Sb", "4i", 0.3354, 0, 0.6665], ["As", "4i", 0.3336, 0, 0.1679], ["Se", "2c", 0, 0, 0.5]], "relaxed_in": "r²SCAN+rVV10", "starting_structure": "a calculated one from the Alexandria database"}, "values": {"plasma_frequency_eV": 3.13, "rms_fermi_velocity_1e5_m_per_s": 7.38, "resistivity_times_mean_free_path_1e-16_ohm_m2": 37.6, "lowest_plasma_frequency_eV": 2.93, "highest_plasma_frequency_eV": 3.26, "resistivity_times_mean_free_path_along_best_axis_1e-16_ohm_m2": 34.3, "resistivity_times_mean_free_path_along_worst_axis_1e-16_ohm_m2": 43.7}, "ground_state": {"method": "r²SCAN+rVV10", "program": "dft", "energy_above_hull_meV_per_atom": 24, "magnetic_order": "none"}, "notes_on_the_results": {"notes": ["The plasma frequency is 3.26 eV along b, 3.18 at 9° from the normal to the ab plane and 2.93 at 9° from a, with a root mean square of 3.13. On their own k-mesh, these sums have 0.18 states per eV and atom at the Fermi level.", "The resistivity times λ is 34.3 × 10⁻¹⁶ Ω m² along b, 36.2 at 7° from the normal to the ab plane and 43.7 at 7° from a, with a harmonic mean of 37.6."]}, "run_times": {"this_property": ["r²SCAN+rVV10 single point with band energies, 7 runs (12 atoms, 135 k-points): from 15 s (bands at 80 k-points) to 61 s (bands at 1,453 k-points) on 16 vCPUs (AMD EPYC), summing to 3.4 min.", "BoltzTraP2, band interpolation and Boltzmann transport, 4 runs (12 atoms): from 5 s (4 bands, 205 irreducible k-points) to 14 s (4 bands, 1,453 irreducible k-points) on 4 vCPUs (Intel Xeon), summing to 32 s.", "Together these used 57 vCPU-minutes."]}}